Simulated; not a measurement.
{"formula": "CaBiCuS3", "space_group": "P2_1/m", "property": "spin–orbit splittings at the band edges", "method": {"name": "r²SCAN with spin–orbit coupling", "program": "dft", "known_error": "In our tests on 11 semiconductors with no atom heavier than tellurium, r²SCAN's split-off energies were typically 5% under the measured ones (in Carrier and Wei, arXiv:cond-mat/0403409), while its gaps are usually too narrow, and its spin splittings have had only one test against measurement (Sakano et al., arXiv:1205.3005)."}, "notes": ["The bands, and so the gap, were made self-consistent with spin–orbit coupling, with no atom moved.", "The crystal has an inversion, which with time reversal keeps every level twofold, so no band's spins are split.", "Coordinates of k are in the reciprocal axes of the conventional cell.", "The remaining notes are on the crystal's structure and ground state.", "r²SCAN puts Cu's and Ag's filled d levels too high, so such a compound's gap is typically 0.6 to 1.1 eV too narrow, and can close.", "With spin–orbit coupling a gap in r²SCAN is usually too narrow, so it needn't be nearer the real one than the gap without."], "structure": {"cell": {"a": 8.256, "b": 3.881, "c": 8.512, "beta": 101.06}, "sites": [["Ca", "2e", 0.1717, 0.25, 0.2329], ["Bi", "2e", 0.6644, 0.25, 0.1734], ["Cu", "2e", 0.0818, 0.25, 0.5799], ["S", "2e", 0.099, 0.25, 0.8647], ["S", "2e", 0.5873, 0.25, 0.8367], ["S", "2e", 0.789, 0.25, 0.5041]], "relaxed_in": "r²SCAN", "starting_structure": "a calculated one from the Alexandria database"}, "values": {"r²SCAN_gap_without_the_coupling_eV": 1.33, "r²SCAN_gap_with_the_coupling_eV": 0.59, "valence_top_at": "zone-boundary point k = (0, 0, 0.5)", "conduction_bottom_at": "near k = (0.5, 0, −0.33)", "valence_spin_splitting_meV": 0, "valence_spin_splitting_coefficient_α_eV_Å": 0, "conduction_spin_splitting_meV": 0, "conduction_spin_splitting_coefficient_α_eV_Å": 0}, "ground_state": {"method": "r²SCAN", "program": "dft", "energy_above_hull_meV_per_atom": 57, "magnetic_order": "none"}, "notes_on_the_results": {"notes": ["Without the coupling, neither edge is a threefold level that lies clear of the other bands, so no split-off energy is given."]}, "run_times": {"this_property": ["r²SCAN+SOC single point with band energies (12 atoms, 36 k-points, with a search for the band edges over many further k-points): 12 s on 16 vCPUs (AMD EPYC)."]}}